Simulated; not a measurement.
{"material": "amorphous Si₀.₇Zr₀.₃O₁.₄₅N₀.₃₆ on InP", "family": "amorphous insulators on silicon, germanium and other cubic channels", "design": {"channel": "InP", "host": "Si", "guest": "Zr", "share": 0.3, "nitrogen": 0.2}, "what": "one cell of amorphous Si₀.₇Zr₀.₃O₁.₄₅N₀.₃₆", "formula": "Zr12N14O59Si28", "method": "Quenched from the melt with the learned potential PET-MAD, which also gave the vibrations, and relaxed with its cell in r²SCAN (our DFT code). The gap with vibrations is from one snapshot, so its difference from the gap at rest is noisy. A gap is at Γ. It passes over one filled level for every 20 anions, and up to as many empty ones that are spread over fewer than ten atoms. The optical permittivity is from r²SCAN in VASP.", "check_against_measurements": {"summary": "This method failed its check, against internal photoemission from one group on 12 channels and photoemission from seven groups on silicon. Between channels, a change in the insulator's conduction edge over the channel's valence edge was 0.68 eV off (root mean square), where 0.5 was allowed and predicting no change gives 0.70. A change of insulator was 0.69 eV off for electrons, against 0.64, and 0.87 for holes, against 0.92. Without silica, both were about twice as far off as predicting no change. Against internal photoemission, the conduction edges of insulators other than silica lay 0.5 eV too low on silicon, on average, and 0.5 eV too high on germanium. Barriers for holes were 0.7 eV too high on average, and Al₂O₃'s and HfO₂'s on silicon 0.9 to 2.3 eV too high. Nine of the alloy channels weren't compared, SiGe among them. The channel's gap, which the barrier for electrons subtracts, is unchecked, as are the density, the permittivity and the bonds.", "properties": {}}, "caveats": ["By our own rule, a cell is partly crystallised if its cations' strongest Bragg peak is over half a perfect crystal's. Glassy ones have 0.15 to 0.4 of it, and some lie between.", "The hybrid's gaps of these glasses can miss those of real films by about 2 eV either way. Silica's is 9.9 eV against a measured 8.9 (Afanas'ev and Stesmans, 2000)."], "quench_ps": 13.8, "partly_crystallised": false, "density_g_cm3": 3.085, "optical_permittivity_zz": 3.036, "gap_ev": {"r2scan": 4.347, "hse06": 5.275, "dielectric_dependent_pbe0": 6.756, "dielectric_dependent_pbe0_with_vibrations": 6.591}, "cations": {"Si": {"anions_around": 3.964, "median_bond_angstrom": 1.637}, "Zr": {"anions_around": 5.5, "median_bond_angstrom": 2.096}}, "largest_force_left_ev_angstrom": 0.047, "structure_from_learned_potential": {"lattice_angstrom": [[11.757, 0.0, 0.0], [0.0, 11.757, 0.0], [0.0, 0.0, 11.757]], "sites_fractional": [["O", 0.1957, 0.1288, 0.9794], ["O", 0.9085, 0.8313, 0.2759], ["O", 0.6399, 0.6244, 0.1742], ["Si", 0.9964, 0.2518, 0.3204], ["O", 0.1649, 0.5283, 0.1108], ["Zr", 0.2551, 0.3614, 0.8016], ["Si", 0.2181, 0.4431, 0.0162], ["O", 0.9105, 0.1797, 0.4004], ["Zr", 0.9647, 0.8352, 0.0156], ["O", 0.0896, 0.3004, 0.4116], ["O", 0.0599, 0.6269, 0.6492], ["O", 0.5688, 0.1092, 0.7677], ["N", 0.8699, 0.4549, 0.0782], ["N", 0.6709, 0.3628, 0.965], ["O", 0.9394, 0.4574, 0.5891], ["Zr", 0.6758, 0.63, 0.3665], ["Si", 0.4279, 0.4722, 0.3773], ["Zr", 0.571, 0.693, 0.8515], ["O", 0.3752, 0.0637, 0.8692], ["Zr", 0.6257, 0.1533, 0.6179], ["O", 0.7677, 0.9587, 0.137], ["Si", 0.0241, 0.1422, 0.6887], ["Si", 0.397, 0.3229, 0.1729], ["Si", 0.7817, 0.1478, 0.4329], ["O", 0.9464, 0.8443, 0.8513], ["N", 0.1017, 0.1158, 0.5701], ["O", 0.0564, 0.8492, 0.6449], ["O", 0.1763, 0.4175, 0.6537], ["Si", 0.991, 0.1139, 0.1212], ["O", 0.988, 0.1809, 0.9993], ["N", 0.591, 0.3308, 0.6358], ["O", 0.0659, 0.1834, 0.2192], ["Si", 0.7918, 0.8389, 0.203], ["O", 0.6782, 0.4959, 0.4777], ["N", 0.1049, 0.2205, 0.7833], ["O", 0.097, 0.7231, 0.0139], ["Zr", 0.5788, 0.951, 0.3532], ["O", 0.0133, 0.98, 0.0905], ["Si", 0.7972, 0.4488, 0.9597], ["N", 0.59, 0.7609, 0.0113], ["O", 0.5476, 0.4909, 0.8096], ["Si", 0.2902, 0.4125, 0.5682], ["N", 0.3951, 0.9926, 0.3318], ["O", 0.3089, 0.3535, 0.0715], ["O", 0.2296, 0.7328, 0.7239], ["Zr", 0.039, 0.7722, 0.3673], ["Si", 0.1603, 0.0081, 0.488], ["Si", 0.944, 0.5938, 0.5804], ["Si", 0.1755, 0.6661, 0.1169], ["N", 0.2931, 0.2762, 0.5223], ["O", 0.6821, 0.8125, 0.2855], ["O", 0.6533, 0.7511, 0.72], ["Zr", 0.2593, 0.7445, 0.8878], ["O", 0.324, 0.5007, 0.4672], ["Si", 0.6263, 0.3738, 0.5006], ["Si", 0.1391, 0.7377, 0.6229], ["O", 0.5018, 0.8404, 0.4656], ["N", 0.3953, 0.1912, 0.2324], ["O", 0.0781, 0.9313, 0.4115], ["O", 0.7056, 0.2663, 0.4604], ["O", 0.3017, 0.6951, 0.0647], ["O", 0.5271, 0.0968, 0.4923], ["O", 0.2287, 0.9064, 0.9235], ["O", 0.2138, 0.113, 0.4013], ["Si", 0.607, 0.263, 0.0493], ["Si", 0.7551, 0.7491, 0.6269], ["O", 0.8732, 0.4225, 0.8469], ["O", 0.5497, 0.0065, 0.188], ["O", 0.5043, 0.3631, 0.4261], ["O", 0.8375, 0.6412, 0.6538], ["O", 0.8145, 0.5537, 0.2944], ["Zr", 0.9844, 0.3784, 0.7295], ["O", 0.5281, 0.1751, 0.9795], ["Si", 0.5883, 0.4807, 0.9473], ["O", 0.1369, 0.7156, 0.2377], ["Zr", 0.3504, 0.8343, 0.4114], ["O", 0.4048, 0.7683, 0.2583], ["O", 0.6849, 0.1854, 0.1258], ["Zr", 0.4754, 0.6877, 0.1286], ["O", 0.1847, 0.7385, 0.4909], ["O", 0.3433, 0.0059, 0.0895], ["O", 0.9558, 0.6563, 0.4582], ["O", 0.4873, 0.5444, 0.0123], ["Si", 0.1673, 0.2172, 0.4867], ["O", 0.8729, 0.1358, 0.1834], ["N", 0.4214, 0.287, 0.8087], ["Si", 0.7024, 0.6768, 0.0572], ["N", 0.1328, 0.3571, 0.9387], ["Si", 0.8669, 0.4614, 0.2125], ["O", 0.3676, 0.4225, 0.2651], ["O", 0.5261, 0.3426, 0.1284], ["O", 0.5068, 0.58, 0.3509], ["O", 0.8334, 0.8624, 0.6525], ["O", 0.9246, 0.2376, 0.6657], ["Si", 0.4734, 0.1584, 0.8547], ["Si", 0.7459, 0.0838, 0.1942], ["Si", 0.9486, 0.8931, 0.7206], ["Si", 0.1009, 0.217, 0.9293], ["O", 0.7142, 0.7352, 0.497], ["Si", 0.496, 0.384, 0.7292], ["O", 0.2714, 0.5094, 0.9027], ["N", 0.7077, 0.5743, 0.9475], ["O", 0.3834, 0.4462, 0.6698], ["O", 0.767, 0.0861, 0.5564], ["O", 0.4171, 0.7468, 0.8501], ["O", 0.9655, 0.0285, 0.7374], ["Zr", 0.3907, 0.161, 0.4078], ["Si", 0.2849, 0.0248, 0.9658], ["O", 0.272, 0.9442, 0.5299], ["N", 0.7145, 0.0706, 0.3338], ["Si", 0.4179, 0.049, 0.1968], ["N", 0.8229, 0.7512, 0.087], ["O", 0.9332, 0.3667, 0.281]]}, "structure_after_r2scan": {"lattice_angstrom": [[12.358, 0.292, 0.368], [0.292, 11.265, -0.367], [0.368, -0.367, 11.711]], "sites_fractional": [["O", 0.2139, 0.0853, 0.0004], ["O", 0.9258, 0.8006, 0.2471], ["O", 0.6057, 0.6642, 0.1747], ["Si", 0.9901, 0.2774, 0.3279], ["O", 0.174, 0.5124, 0.1055], ["Zr", 0.2583, 0.319, 0.788], ["Si", 0.2495, 0.4257, 0.0148], ["O", 0.8992, 0.2046, 0.3939], ["Zr", 0.9581, 0.8341, 0.0344], ["O", 0.0797, 0.3049, 0.423], ["O", 0.0163, 0.6104, 0.6566], ["O", 0.5831, 0.0855, 0.7661], ["N", 0.8357, 0.445, 0.0935], ["N", 0.6736, 0.3527, 0.955], ["O", 0.896, 0.4573, 0.5882], ["Zr", 0.6449, 0.6766, 0.396], ["Si", 0.4154, 0.4968, 0.394], ["Zr", 0.5817, 0.6927, 0.8312], ["O", 0.3944, 0.0441, 0.8717], ["Zr", 0.6076, 0.1557, 0.6188], ["O", 0.8064, 0.9539, 0.1435], ["Si", 0.0591, 0.1363, 0.7039], ["Si", 0.4203, 0.3265, 0.1787], ["Si", 0.7707, 0.1893, 0.4156], ["O", 0.9363, 0.8597, 0.8731], ["N", 0.1076, 0.1057, 0.5658], ["O", 0.0441, 0.8385, 0.6681], ["O", 0.1693, 0.4255, 0.6731], ["Si", 0.9992, 0.124, 0.1203], ["O", 0.0206, 0.1771, 0.9958], ["N", 0.5853, 0.3382, 0.6251], ["O", 0.0584, 0.1981, 0.223], ["Si", 0.8043, 0.8245, 0.2054], ["O", 0.6399, 0.5436, 0.5079], ["N", 0.1617, 0.1641, 0.7895], ["O", 0.0859, 0.7137, 0.0258], ["Zr", 0.5935, 0.9758, 0.3436], ["O", 0.0207, 0.981, 0.1002], ["Si", 0.787, 0.4482, 0.9667], ["N", 0.572, 0.7672, 0.9911], ["O", 0.5408, 0.481, 0.8123], ["Si", 0.2768, 0.4186, 0.5783], ["N", 0.411, 0.9879, 0.3277], ["O", 0.3468, 0.3554, 0.0739], ["O", 0.2004, 0.6859, 0.7213], ["Zr", 0.0391, 0.7552, 0.3701], ["Si", 0.1618, 0.9936, 0.4705], ["Si", 0.9066, 0.5988, 0.5769], ["Si", 0.1724, 0.6572, 0.1114], ["N", 0.2755, 0.2759, 0.5228], ["O", 0.7062, 0.8304, 0.301], ["O", 0.6444, 0.8053, 0.7306], ["Zr", 0.279, 0.6914, 0.8653], ["O", 0.3054, 0.51, 0.4821], ["Si", 0.615, 0.4052, 0.5002], ["Si", 0.109, 0.7116, 0.633], ["O", 0.5348, 0.833, 0.4313], ["N", 0.4044, 0.1888, 0.2308], ["O", 0.0724, 0.9228, 0.4057], ["O", 0.7089, 0.3227, 0.4266], ["O", 0.2914, 0.6837, 0.0498], ["O", 0.5224, 0.1065, 0.4829], ["O", 0.2724, 0.8657, 0.9136], ["O", 0.2149, 0.1036, 0.3902], ["Si", 0.618, 0.251, 0.0402], ["Si", 0.7502, 0.7912, 0.6426], ["O", 0.8786, 0.4433, 0.8591], ["O", 0.5632, 0.9945, 0.1791], ["O", 0.499, 0.3931, 0.4356], ["O", 0.811, 0.663, 0.6636], ["O", 0.7686, 0.5684, 0.3073], ["Zr", 0.981, 0.4295, 0.7219], ["O", 0.5247, 0.1813, 0.976], ["Si", 0.5873, 0.474, 0.944], ["O", 0.1451, 0.7026, 0.2425], ["Zr", 0.3812, 0.8163, 0.3969], ["O", 0.3731, 0.7622, 0.2412], ["O", 0.6985, 0.15, 0.0798], ["Zr", 0.4567, 0.6948, 0.1018], ["O", 0.1401, 0.7059, 0.498], ["O", 0.374, 0.9742, 0.0857], ["O", 0.9302, 0.657, 0.4588], ["O", 0.4857, 0.5273, 0.0257], ["Si", 0.1591, 0.2135, 0.4837], ["O", 0.8761, 0.1643, 0.163], ["N", 0.4297, 0.2633, 0.7886], ["Si", 0.6797, 0.6917, 0.0549], ["N", 0.1836, 0.3192, 0.948], ["Si", 0.8409, 0.4732, 0.2273], ["O", 0.383, 0.4377, 0.2725], ["O", 0.5503, 0.3287, 0.1463], ["O", 0.4675, 0.625, 0.3935], ["O", 0.8336, 0.8931, 0.6778], ["O", 0.9893, 0.262, 0.6976], ["Si", 0.4832, 0.1419, 0.8525], ["Si", 0.7671, 0.0933, 0.1771], ["Si", 0.9442, 0.9075, 0.7449], ["Si", 0.141, 0.1804, 0.9352], ["O", 0.7184, 0.7807, 0.5124], ["Si", 0.4856, 0.3805, 0.7264], ["O", 0.2826, 0.4949, 0.8969], ["N", 0.6928, 0.5725, 0.9469], ["O", 0.3726, 0.4348, 0.6727], ["O", 0.7489, 0.1292, 0.5382], ["O", 0.4271, 0.6933, 0.8074], ["O", 0.9738, 0.0448, 0.7525], ["Zr", 0.3832, 0.1585, 0.4025], ["Si", 0.313, 0.989, 0.9664], ["O", 0.2648, 0.9117, 0.5003], ["N", 0.7151, 0.1035, 0.3139], ["Si", 0.4342, 0.0373, 0.1907], ["N", 0.8032, 0.7398, 0.0808], ["O", 0.9338, 0.4029, 0.2927]]}, "run_times": ["r²SCAN and HSE06 on the channel's crystal in our DFT code (8 atoms): 28 s on 16 vCPUs (AMD EPYC).", "melt, quench and vibrations of the glass with PET-MAD, 6 runs (113 atoms): 938 to 1,040 s each on 4 vCPUs (Intel Xeon).", "r²SCAN relaxation of the glass in our DFT code, 6 runs (113 atoms): 189 to 367 s each on 16 vCPUs (AMD EPYC).", "levels of the glass in our DFT code, once with HSE06 and twice with dielectric-dependent PBE0, 6 runs (113 atoms): 261 to 456 s each on 16 vCPUs (AMD EPYC, Intel Xeon).", "melt and quench of the insulator on the channel with PET-MAD, 10 runs (257 atoms): 576 to 1,178 s each on 16 vCPUs (AMD EPYC, Intel Xeon).", "r²SCAN relaxation of the stack in our DFT code, 10 runs (257 atoms): 259 to 619 s each on 16 vCPUs (AMD EPYC, Intel Xeon)."]}